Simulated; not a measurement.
{"formula": "Sr2YAu4Ga3", "space_group": "P-4m2", "property": "Bader charges", "method": {"name": "r²SCAN, with Bader's analysis of the density", "program": "our DFT code", "known_error": "In our tests on over 100 crystals, our DFT code's and VASP's mean charges of an element differed by 0.01 e in the median, and by about 0.3 e at most, in perchlorates, where our DFT code's match a calculation with all the electrons."}, "notes": ["Sites are numbered by element in the order of the structure's list, and are given only where an element's atoms differ by 0.05 e or more.", "A Bader charge is not an oxidation state: in a salt it's usually smaller, and in an alloy it also counts how the atoms share the space.", "Our own script averages the atoms' charges, and gives any maximum of the density on a bond between two like atoms of a non-metal or metalloid to those atoms.", "Electrons between the atoms, as in an electride, count as an atom's unless the density has a maximum there.", "The values leave out spin–orbit coupling."], "structure": {"cell": {"a": 4.529, "c": 11.249}, "sites": [["Sr", "2g", 0, 0.5, 0.274], ["Y", "1a", 0, 0, 0], ["Au", "1c", 0.5, 0.5, 0.5], ["Au", "1d", 0, 0, 0.5], ["Au", "2g", 0, 0.5, 0.8426], ["Ga", "1b", 0.5, 0.5, 0], ["Ga", "2g", 0, 0.5, 0.6165]], "relaxed_in": "r²SCAN", "starting_structure": "a calculated one from the Alexandria database"}, "values": {"mean_charges_e": {"Sr": 1.42, "Y": 1.63, "Au": -1.21, "Ga": 0.12}, "charges_of_unlike_sites_e": {"Au1": -0.9, "Au2": -0.9, "Au3": -1.52, "Ga1": -0.33, "Ga2": 0.34}, "mean_basin_volumes_Å3": {"Sr": 19.6, "Y": 17.1, "Au": 29.3, "Ga": 19.1}}, "ground_state": {"method": "r²SCAN", "program": "our DFT code", "energy_above_hull_meV_per_atom": 92, "magnetic_order": "none"}, "run_times": {"this_property": ["Our DFT code, r²SCAN single point with Bader charges (10 atoms, 384 k-points): 90 s on 4 vCPUs (Intel Xeon)."]}}